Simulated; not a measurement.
{"formula": "La2Ge2Bi", "space_group": "P4/mbm", "property": "orbital make-up of the electronic states", "method": {"name": "r²SCAN+rVV10, with Löwdin's projections of the states", "program": "our DFT code", "known_error": "In our tests on 61 crystals, our DFT code and VASP agreed within 0.05 eV on a centre and 1 point on a share nine times in ten, but another choice of orbitals often changes a share by 10 to 60% of itself, and typically moves a centre by 0.1 eV, or by 0.3 for an early metal's d and 0.7 for a metal's p."}, "notes": ["Our DFT code projects the states on free atoms' orbitals, made orthogonal by Löwdin's method, and our own script averages over energy, so counts and shares are approximate.", "A shell's centre is the mean energy of the middle 80% of its filled states, over all its element's atoms, and its marks are the means around their 10% and 90% points. Its count includes its share of the bonds, so a formally empty shell has one too.", "Energies are from the Fermi level, and states are counted down to −12 eV, or −17 for La 5d, Ge 4s, Ge 4p, Bi 6s and Bi 6p. A shell may have gaps between its marks, so its centre is a mean and needn't be a level. Weight in a distant band can pull a mark far out, and the centre too.", "Densities of states are of both spins, and are converged to about 5%, except beside narrow peaks and in dips. Those at the Fermi level are averaged over about 0.1 eV, so beside a steep edge they take in its tail.", "The rest of the states lies in shells that aren't named, such as most elements' outer s, or in no orbital, as between the atoms. Most metals' empty p shells aren't projected on, so their neighbours' counts and shares take in part of that weight.", "The d shell of La is wide enough to take in part of the neighbours' states, so its weight in the filled states and at the Fermi level can be too high.", "The f shell of La is empty in the free atom, so its count is mixed in from other states, and its weight in the filled states and at the Fermi level depends much on the projection.", "These states are calculated without spin–orbit coupling, which would split Bi 6p."], "structure": {"cell": {"a": 7.818, "c": 4.433}, "sites": [["La", "4g", 0.1791, 0.6791, 0], ["Ge", "4h", 0.3857, 0.8857, 0.5], ["Bi", "2b", 0, 0, 0.5]], "relaxed_in": "r²SCAN+rVV10", "starting_structure": "a calculated one from the Alexandria database"}, "values": {"filled_shells": {"La 5d": {"electrons_per_atom": 2.1, "centre_eV": -2.45, "lower_mark_eV": null, "upper_mark_eV": -0.5}, "La 4f": {"electrons_per_atom": 0.2, "centre_eV": -1.6, "lower_mark_eV": -5.1, "upper_mark_eV": -0.2}, "Ge 4s": {"electrons_per_atom": 1.4, "centre_eV": -8.4, "lower_mark_eV": -10.1, "upper_mark_eV": -4.6}, "Ge 4p": {"electrons_per_atom": 2.7, "centre_eV": -2.54, "lower_mark_eV": -5.8, "upper_mark_eV": -1.0}, "Bi 6s": {"electrons_per_atom": 1.7, "centre_eV": -11.15, "lower_mark_eV": -11.8, "upper_mark_eV": -5.3}, "Bi 6p": {"electrons_per_atom": 3.1, "centre_eV": -2.98, "lower_mark_eV": -5.5, "upper_mark_eV": -1.0}}, "states_at_the_fermi_level_per_eV_per_atom": 0.45, "mean_states_per_eV_per_atom_in_ranges_from_the_fermi_level": {"−1.5 to 0 eV": 0.43, "−0.3 to 0 eV": 0.45, "0 to 0.3 eV": 0.5, "0 to 1.5 eV": 0.86}, "shares_at_the_fermi_level_percent": {"La 5d": 42, "Ge 4p": 23, "Bi 6p": 18, "La 4f": 9, "Ge 4s": 3, "Bi 6s": 1, "the rest": 4}, "states_at_the_fermi_level_per_eV_per_atom_of_its_element": {"La 5d": 0.47, "La 4f": 0.11, "Ge 4s": 0.03, "Ge 4p": 0.25, "Bi 6s": 0.024, "Bi 6p": 0.4}}, "ground_state": {"method": "r²SCAN+rVV10", "program": "our DFT code", "energy_above_hull_meV_per_atom": 92, "magnetic_order": "none"}, "notes_on_the_results": {"notes": ["Part of La 5d lies far down, among the s bands, which pull its lower mark down to −8.0 eV, so that isn't given as a value.", "Within 1.5 eV of the Fermi level the density of states, per eV and atom and averaged over about 0.1 eV, is highest (1.64) at +1.45 eV. Within 1.5 eV of the Fermi level it is lowest (0.29) at −0.55 eV."]}, "run_times": {"this_property": ["Our DFT code, r²SCAN+rVV10 single point with density of states (10 atoms, 200 k-points, 1,215-point k-mesh for the density of states): 38 s on 16 vCPUs (Intel Xeon)."]}}